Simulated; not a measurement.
{"formula": "Ca2Sb2O7", "space_group": "Imma", "property": "Seebeck coefficient against doping and temperature", "of": {"carriers": "holes"}, "method": {"name": "Boltzmann equation at a constant relaxation time, on r²SCAN's bands with spin–orbit coupling", "program": "The DFT code and BoltzTraP2 26.3.1"}, "notes": ["BoltzTraP2 interpolated the bands from 134 k-points that symmetry leaves distinct, and misses further points near the edges by about 1 meV.", "Each mass is that of one parabolic band with as many holes and the same conductivity or Seebeck coefficient.", "The values without an axis are for grains of all orientations side by side.", "While one sign of carrier conducts, the coefficient depends on how the relaxation time changes with energy, and not on its length. The second set of values has scattering in proportion to the density of states, which in doped crystals missed measurements by more, nearly always falling short, and sometimes had the wrong sign.", "Doping only moves the Fermi level in the static crystal's bands, which is crude at 10²¹ per cm³. Phonon drag and polarons are left out, and whether the crystal can be so doped or so heated isn't calculated.", "The remaining notes are on the crystal's structure and ground state.", "The gap in r²SCAN is typically 20 to 30% too narrow, by our tests."], "caution": "Some of these results are doubtful; see the notes after them.", "values": {"net_doping_per_cm3": [1e+18, 1e+19, 1e+20, 1e+21], "seebeck_coefficient_microvolt_per_K": {"300 K": [672, 474, 281, 110], "600 K": [758, 559, 362, 172], "900 K": [799, 601, 403, 207]}, "seebeck_coefficient_with_scattering_by_density_of_states_microvolt_per_K": {"300 K": [600, 402, 212, 66], "600 K": [699, 501, 304, 121], "900 K": [751, 553, 355, 163]}, "seebeck_coefficient_by_axis_microvolt_per_K": {"a": {"300 K": [634, 436, 241, 83], "600 K": [757, 559, 364, 194], "900 K": [825, 627, 430, 242]}, "b": {"300 K": [669, 471, 276, 96], "600 K": [738, 540, 342, 147], "900 K": [780, 582, 384, 188]}, "c": {"300 K": [682, 484, 291, 124], "600 K": [771, 573, 375, 184], "900 K": [807, 609, 411, 214]}}, "conductivity_over_relaxation_time_1e18_per_ohm_m_s": {"300 K": [0.012, 0.12, 1.2, 10], "600 K": [0.0089, 0.089, 0.87, 7.8], "900 K": [0.0067, 0.067, 0.66, 6.0]}, "conductivity_over_relaxation_time_by_axis_1e18_per_ohm_m_s": {"a": {"300 K": [0.003, 0.03, 0.28, 1.6], "600 K": [0.0018, 0.018, 0.18, 1.5], "900 K": [0.0014, 0.014, 0.14, 1.3]}, "b": {"300 K": [0.015, 0.15, 1.5, 12], "600 K": [0.01, 0.1, 0.99, 8.3], "900 K": [0.0069, 0.069, 0.68, 5.9]}, "c": {"300 K": [0.018, 0.18, 1.8, 16], "600 K": [0.015, 0.15, 1.5, 14], "900 K": [0.012, 0.12, 1.2, 11]}}, "fermi_level_below_the_valence_band_top_eV": {"300 K": [-0.14, -0.08, -0.01, 0.07], "600 K": [-0.34, -0.22, -0.1, 0.04], "900 K": [-0.57, -0.39, -0.21, -0.02]}, "conductivity_mass_in_electron_masses": {"300 K": [2.4, 2.4, 2.4, 2.8], "600 K": [3.2, 3.2, 3.2, 3.6], "900 K": [4.2, 4.2, 4.3, 4.7]}, "seebeck_mass_in_electron_masses": {"300 K": [4.0, 4.0, 4.1, 4.1], "600 K": [3.9, 3.9, 3.9, 3.7], "900 K": [3.6, 3.6, 3.5, 3.4]}, "highest_power_factor_over_relaxation_time_1e10_W_per_m_K2_s": {"300 K": 14, "600 K": 23, "900 K": 26}, "doping_at_that_power_factor_per_cm3": {"300 K": 5e+20, "600 K": 9e+20, "900 K": 1e+21}, "seebeck_coefficient_at_that_power_factor_microvolt_per_K": {"300 K": 155, "600 K": 178, "900 K": 207}, "gap_of_these_bands_eV": 2.74}, "structure": {"cell": {"a": 7.314, "b": 10.228, "c": 7.479}, "sites": [["Ca", "4a", 0, 0, 0], ["Ca", "4c", 0.25, 0.25, 0.25], ["Sb", "4b", 0, 0, 0.5], ["Sb", "4d", 0.25, 0.25, 0.75], ["O", "4e", 0, 0.25, 0.8472], ["O", "8h", 0, 0.0938, 0.2713], ["O", "16j", 0.2086, 0.1182, 0.5634]], "relaxed_in": "r²SCAN", "starting_structure": "a calculated one from the Materials Project"}, "ground_state": {"method": "r²SCAN", "program": "dft", "energy_above_hull_meV_per_atom": 0, "magnetic_order": "none"}, "notes_on_the_results": {"notes": ["The bands have a gap of 2.74 eV, against a gap of 2.73 eV without spin–orbit coupling.", "Within 0.3 eV of their top, the valence bands have maxima at the zone-boundary point k = (0.5, 0, 0.5) (2 valleys), at a point near k = (0, 0.06, 0.5) (2 valleys, 0.12 eV lower) and at the zone-boundary point k = (0, 1, 0) (one valley, 0.20 eV lower). Here k is in the reciprocal axes of the conventional cell. Valleys with a barrier of under 15 meV between them count as one.", "The highest power factor is sought among the dopings of 10¹⁷ to 10²¹ per cm³ that give the coefficient the carriers' own sign, and leave the Fermi level within 0.5 eV of the gap. At 900 K it is still rising at one of those limits.", "The remaining notes are on the crystal's structure and ground state.", "Only estimates put some other structures of this formula higher, so one may still be lower. They rest partly on a stored DFT result in the DFT code's r²SCAN+rVV10, shifted by a fit to the scale of the DFT code's r²SCAN, and partly on structures that a learned potential relaxed, and DFT didn't."], "on_the_method": {"known_error": "In our only tests with gaps over 1 eV in r²SCAN, on three oxides and TiCoSb, whose gaps reach 2.2 eV, it fell short of all 14 measured coefficients, typically by a third."}}, "run_times": {"this_property": ["r²SCAN+SOC single point with band energies, 3 runs (22 atoms, 45 k-points): from 25 s (bands at 27 k-points) to 93 s (bands at 116 k-points) on 16 vCPUs (AMD EPYC), summing to 2.5 min.", "BoltzTraP2, band interpolation and Boltzmann transport (22 atoms, 13 bands, 134 irreducible k-points): 4 s on 4 vCPUs (AMD EPYC).", "BoltzTraP2, band interpolation and search for valleys (22 atoms, 13 bands, 134 irreducible k-points): 2 s on 4 vCPUs (AMD EPYC).", "Together these used 41 vCPU-minutes."]}}